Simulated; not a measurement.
{"formula": "CaAuGaAl", "space_group": "C2/m", "property": "Bader charges", "method": {"name": "r²SCAN, with Bader's analysis of the density", "program": "our DFT code", "known_error": "In our tests on over 100 crystals, our DFT code's and VASP's mean charges of an element differed by 0.01 e in the median, and by about 0.3 e at most, in perchlorates, where our DFT code's match a calculation with all the electrons."}, "notes": ["A Bader charge is not an oxidation state: in a salt it's usually smaller, and in an alloy it also counts how the atoms share the space.", "Our own script averages the atoms' charges, and gives any maximum of the density on a bond between two like atoms of a non-metal or metalloid to those atoms.", "Electrons between the atoms, as in an electride, count as an atom's unless the density has a maximum there.", "The values leave out spin–orbit coupling."], "values": {"mean_charges_e": {"Ca": 1.37, "Au": -2.14, "Ga": -0.19, "Al": 0.96}, "mean_basin_volumes_Å3": {"Ca": 13.5, "Au": 30.9, "Ga": 19.9, "Al": 14.6}}, "structure": {"cell": {"a": 10.333, "b": 4.425, "c": 6.902, "beta": 90.87}, "sites": [["Ca", "4i", 0.0802, 0, 0.2585], ["Au", "4i", 0.2081, 0, 0.7508], ["Ga", "4i", 0.3721, 0, 0.4444], ["Al", "4i", 0.363, 0, 0.0575]], "relaxed_in": "r²SCAN", "starting_structure": "a calculated one from the Open Quantum Materials Database"}, "ground_state": {"method": "r²SCAN", "program": "our DFT code", "energy_above_hull_meV_per_atom": 47, "magnetic_order": "none"}, "run_times": {"this_property": ["Our DFT code, r²SCAN single point with Bader charges (8 atoms, 576 k-points): 14 s on 16 vCPUs (AMD EPYC)."]}}